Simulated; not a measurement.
{"formula": "CaAg3Sn3", "space_group": "R-3", "property": "orbital make-up of the electronic states", "method": {"name": "r²SCAN, with Löwdin's projections of the states", "program": "our DFT code", "known_error": "In our tests on 61 crystals, our DFT code and VASP agreed within 0.05 eV on a centre and 1 point on a share nine times in ten, but another choice of orbitals often changes a share by 10 to 60% of itself, and typically moves a centre by 0.1 eV, or by 0.3 for an early metal's d and 0.7 for a metal's p."}, "notes": ["Our DFT code projects the states on free atoms' orbitals, made orthogonal by Löwdin's method, and our own script averages over energy, so counts and shares are approximate.", "A shell's centre is the mean energy of the middle 80% of its filled states, over all its element's atoms, and its marks are the means around their 10% and 90% points. Its count includes its share of the bonds, so a formally empty shell has one too.", "Energies are from the Fermi level, and states are counted down to −12 eV, or −17 for Sn 5s and Sn 5p. A shell may have gaps between its marks, so its centre is a mean and needn't be a level. Weight in a distant band can pull a mark far out, and the centre too.", "Densities of states are of both spins, and are converged to about 5%, except beside narrow peaks and in dips. Those at the Fermi level are averaged over about 0.1 eV, so beside a steep edge they take in its tail.", "The rest of the states lies in shells that aren't named, such as most elements' outer s, or in no orbital, as between the atoms. Most metals' empty p shells aren't projected on, so their neighbours' counts and shares take in part of that weight.", "The empty d shell of Ca is projected on for the shares, and not for the counts.", "The d shell of Ca is wide enough to take in part of the neighbours' states, so its weight at the Fermi level can be too high.", "These states are calculated without spin–orbit coupling, which would split Sn 5p.", "The remaining notes are on the crystal's structure and ground state.", "r²SCAN puts grey tin, the reference for Sn, about 0.1 eV per atom too far below white tin, the metal (against the real difference in Mehl et al., arXiv:2010.07168). So a metal's formation energy can be about 0.1 eV too high for each Sn atom, as our fit to measured intermetallics also finds, with a wide scatter. That changes its energy above the hull only where elemental Sn is a competing phase."], "values": {"filled_shells": {"Ag 4d": {"electrons_per_atom": 9.8, "centre_eV": -5.14, "lower_mark_eV": -6.0, "upper_mark_eV": -4.2}, "Sn 5s": {"electrons_per_atom": 1.6, "centre_eV": -7.14, "lower_mark_eV": -9.7, "upper_mark_eV": -2.3}, "Sn 5p": {"electrons_per_atom": 3.0, "centre_eV": -2.74, "lower_mark_eV": -6.7, "upper_mark_eV": -0.6}}, "states_at_the_fermi_level_per_eV_per_atom": 0.22, "mean_states_per_eV_per_atom_in_ranges_from_the_fermi_level": {"−1.5 to 0 eV": 0.41, "−0.3 to 0 eV": 0.26, "0 to 0.3 eV": 0.28, "0 to 1.5 eV": 0.35}, "shares_at_the_fermi_level_percent": {"Sn 5p": 64, "Ca 3d": 11, "Sn 5s": 6, "Ag 4d": 6, "the rest": 14}, "states_at_the_fermi_level_per_eV_per_atom_of_its_element": {"Ca 3d": 0.16, "Ag 4d": 0.029, "Sn 5s": 0.029, "Sn 5p": 0.32}}, "structure": {"cell": {"a": 9.002, "c": 14.132}, "sites": [["Ca", "6c", 0, 0, 0.2341], ["Ag", "18f", 0.0566, 0.221, 0.4164], ["Sn", "18f", 0.0193, 0.7586, 0.0688]], "relaxed_in": "r²SCAN", "starting_structure": "a calculated one from the Alexandria database"}, "ground_state": {"method": "r²SCAN", "program": "our DFT code", "energy_above_hull_meV_per_atom": 102, "magnetic_order": "none"}, "notes_on_the_results": {"notes": ["Within 1.5 eV of the Fermi level the density of states, per eV and atom and averaged over about 0.1 eV, is highest (0.50) at −1.45 eV. Within 1.5 eV of the Fermi level it is lowest (0.20) at −0.05 eV."]}, "run_times": {"this_property": ["Our DFT code, r²SCAN single point with density of states, 2 runs (14 atoms, 5×5×5 k-mesh, 10×10×10 k-mesh for the density of states): 24 to 64 s each on 16 vCPUs.", "Of these, the runs added for the analysis of the shells (methods run: r²SCAN) used 17 vCPU-minutes.", "Of these, the runs added for the analysis of the Fermi level (methods run: r²SCAN) used 6.4 vCPU-minutes.", "A calculation may also rest on runs that weren't added for it."]}}